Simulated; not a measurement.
{"formula": "Sr5BiP2", "space_group": "I4/mcm", "property": "orbital make-up of the electronic states", "method": {"name": "r²SCAN+rVV10, with Löwdin's projections of the states", "program": "our DFT code", "known_error": "In our tests on 61 crystals, our DFT code and VASP agreed within 0.05 eV on a centre and 1 point on a share nine times in ten, but another choice of orbitals often changes a share by 10 to 60% of itself, and typically moves a centre by 0.1 eV, or by 0.3 for an early metal's d and 0.7 for a metal's p."}, "notes": ["Our DFT code projects the states on free atoms' orbitals, made orthogonal by Löwdin's method, and our own script averages over energy, so counts and shares are approximate.", "A shell's centre is the mean energy of the middle 80% of its filled states, over all its element's atoms, and its marks are the means around their 10% and 90% points. Its count includes its share of the bonds, so a formally empty shell has one too.", "Energies are from the valence-band top, and states are counted down to −17 eV. A shell may have gaps between its marks, so its centre is a mean and needn't be a level. Weight in a distant band can pull a mark far out, and the centre too.", "The shares of the highest filled and the lowest empty state are means over any states that are degenerate with them. Those within 0.3 eV can differ, since a flatter band nearby can outweigh that state.", "The rest of the states lies in shells that aren't named, such as most elements' outer s, or in no orbital, as between the atoms. Most metals' empty p shells aren't projected on, so their neighbours' counts and shares take in part of that weight.", "The empty d shell of Sr is projected on for the shares, and not for the counts.", "The d shell of Sr is wide enough to take in part of the neighbours' states, so its weight in the filled states can be too high.", "These states are calculated without spin–orbit coupling, which would split Bi 6p.", "The remaining notes are on the crystal's structure and ground state.", "Without spin–orbit coupling, the gap in r²SCAN+rVV10 of a compound of Pb, Bi or Po can be far wider than the real one, as it is in PbTe and Bi₂Te₃.", "r²SCAN+rVV10 can choose the wrong magnetic order, or give one to a crystal that really has none."], "caution": "The crystal's structure or ground state is in some doubt; see the notes after the results.", "structure": {"cell": {"a": 8.441, "c": 14.587}, "sites": [["Sr", "4c", 0, 0, 0], ["Sr", "16l", 0.1507, 0.6507, 0.1312], ["Bi", "4a", 0, 0, 0.25], ["P", "8h", 0.3421, 0.8421, 0]], "relaxed_in": "r²SCAN+rVV10", "starting_structure": "a guess, made by putting other elements into another crystal's structure, and relaxing or resizing it with learned potentials"}, "values": {"filled_shells": {"Bi 6s": {"electrons_per_atom": 1.8, "centre_eV": -10.41, "lower_mark_eV": -10.5, "upper_mark_eV": -10.2}, "Bi 6p": {"electrons_per_atom": 4.9, "centre_eV": -1.85, "lower_mark_eV": -2.9, "upper_mark_eV": -1.3}, "P 3p": {"electrons_per_atom": 5.0, "centre_eV": -1.99, "lower_mark_eV": -3.0, "upper_mark_eV": -1.2}}, "shares_within_0.3_eV_of_the_valence_band_top_percent": {"Sr 4d": 48, "P 3p": 17, "Bi 6p": 7, "the rest": 28}, "shares_within_0.3_eV_of_the_conduction_band_bottom_percent": {"Sr 4d": 65, "P 3p": 4, "Bi 6s": 2, "Bi 6p": 1, "the rest": 28}, "shares_of_the_highest_filled_state_percent": {"Sr 4d": 37, "P 3p": 26, "Bi 6p": 10, "the rest": 27}, "shares_of_the_lowest_empty_state_percent": {"Sr 4d": 56, "P 3p": 3, "Bi 6s": 2, "Bi 6p": 1, "the rest": 38}}, "ground_state": {"method": "r²SCAN+rVV10", "program": "our DFT code", "energy_above_hull_meV_per_atom": 0, "magnetic_order": "antiferromagnetic"}, "notes_on_the_results": {"notes": ["The remaining notes are on the crystal's structure and ground state.", "Each spin is spread over several atoms or lies between them. The spin density's absolute value adds up to 0.91 μB per formula unit, and the moments within atomic spheres, without their signs, to 0.14. The state that counts as parallel spins has a net moment of 1.00 μB per formula unit.", "The ground state's band edges weren't searched for again with spin–orbit coupling, so its gap with that may be too wide."]}, "run_times": {"this_property": ["Our DFT code, r²SCAN+rVV10 single point with density of states, 2 runs (32 atoms, 48 k-points, 180-point k-mesh for the density of states, spin-polarised): 3.2 to 3.4 min each on 16 vCPUs (Intel Xeon).", "Of these, the runs added for the analysis of the shells (methods run: r²SCAN+rVV10) used 52 vCPU-minutes.", "Of these, the runs added for the analysis of the band edges (methods run: r²SCAN+rVV10) used 54 vCPU-minutes.", "A calculation may also rest on runs that weren't added for it."]}}